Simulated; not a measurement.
{"material": "amorphous Ge₆₈Ti₁₅Zr₁₂Ta₅ oxide", "family": "optical oxide films and glasses", "design": {"base": "Ge", "second": "Zr", "second_percent": 12, "third": "Ti", "third_percent": 15, "fourth": "Ta", "fourth_percent": 5}, "nominal_atomic_percent": {"Ge": 22.48, "O": 66.94, "Ta": 1.65, "Ti": 4.96, "Zr": 3.97}, "method": "One cell of this glass, which learned potentials quenched from the melt and DFT then relaxed. One cell's values scatter about the glass's. Springs kept the hot anions from pairing. So fast a quench leaves more disorder than a real glass has, and the composition may really crystallise or unmix. VASP then calculated the cells in r²SCAN+rVV10 at one k-point, without spin. A cell counts as relaxed if no force is over 0.15 eV/Å. A learned potential proposes how the ions follow a strain or a field, and directions in which it slides are pinned. That can leave one cell's modulus a fifth too high. The moduli are Voigt's averages, an upper bound. Neighbours are counted within 1.32 times the cation's usual distance to its three nearest anions, and their means are over the cations. The mean bond length averages each kind of bond's median. The formation energy is from the elements' crystals and molecules, whose runs had their own cutoff and k-meshes, with no correction. The electrons' responses are plain r²SCAN's. The spectrum is of independent electrons on a finer mesh, with the empty bands raised by HSE06's shift. Tauc's line is fitted where α is 30,000 to 200,000 per cm, and no gap is given where it ends well below the cells' lowest transitions. The index is at 633 nm, from ε∞ in a finite field, with that spectrum's dispersion.", "check_against_measurements": {"summary": "Against measurements on dense films and bulk glasses of oxides and oxynitrides, this method's mean error, and its root-mean-square error in a change, were: density 1% low and 5% (45 cases); Young's modulus 18% low and 21% (29 cases); index 1% high and 3% (34 cases); dielectric constant κ 3% low and 37% (76 cases); Tauc gap 13% low and 23% (31 cases, and 1 with no value). Over amorphous materials of all sorts, they were 1% high and 2% for 50 bond lengths, and 1% high and 13% for 53 coordination numbers. No formation energy or thermal conductivity was compared.", "properties": {"density": {"bar": "met", "least_change_taken_as_resolved": "12%"}, "Young's modulus": {"bar": "missed, with an error in a change of 21% (23% among films), against a bar of 11% and 64% for predicting no change", "least_change_taken_as_resolved": "26%"}, "refractive index": {"bar": "missed, with an error in a change of 4.1% among films, against a bar of 3.5% and 19% for predicting no change", "least_change_taken_as_resolved": "7%"}, "dielectric constant κ": {"bar": "missed, with an error in a change of 37% (45% among films), against a bar of 15% and 90% for predicting no change", "least_change_taken_as_resolved": "57%"}, "Tauc gap": {"bar": "missed, with an error in a change of 23%, against a bar of 9% and 39% for predicting no change", "least_change_taken_as_resolved": "26%"}, "mean bond length": {"bar": "missed, with an error in a change of 2.7% among films, against a bar of 2% and 22% for predicting no change", "least_change_taken_as_resolved": "4%"}, "mean coordination number": {"bar": "missed, with an error in a change of 13% (15% among films), against a bar of 10% and 69% for predicting no change", "least_change_taken_as_resolved": "17%"}}}, "atoms_in_the_cell": {"Ge": 23, "O": 69, "Ta": 2, "Ti": 5, "Zr": 4}, "density_g_per_cm3": 4.304, "youngs_modulus_gpa": 66.621, "mean_coordination": 4.618, "mean_bond_length_angstrom": 1.858, "formation_energy_ev_per_atom": -2.25, "static_dielectric_constant": 9.523, "refractive_index": 1.848, "tauc_gap_ev": 4.654, "bulk_modulus_gpa": 48.092, "shear_modulus_gpa": 26.247, "electronic_dielectric_constant": 3.317, "hse06_gap_between_levels_at_gamma_ev": 4.612, "failures": [], "structure_from_the_learned_potential": {"cubic_cell_side_angstrom": 11.403, "positions_angstrom": {"Ge": [[5.843, 7.327, 0.642], [3.25, 7.822, 1.355], [3.709, 4.639, 0.243], [5.539, 5.267, 9.388], [1.788, 5.138, 6.598], [0.522, 5.644, 3.37], [0.233, 7.43, 7.671], [8.018, 2.894, 1.843], [2.973, 7.885, 6.111], [8.634, 4.157, 7.655], [3.228, 1.413, 11.095], [2.781, 10.559, 8.887], [6.625, 10.568, 4.062], [1.623, 3.883, 9.493], [10.319, 9.722, 0.843], [6.306, 4.455, 3.907], [8.399, 7.207, 11.038], [3.198, 3.604, 3.318], [1.699, 0.846, 2.461], [5.041, 11.242, 6.797], [7.978, 6.946, 8.042], [7.039, 11.362, 9.237], [5.92, 2.588, 7.926]], "O": [[6.552, 10.655, 10.764], [1.945, 7.729, 0.207], [9.273, 10.57, 1.917], [9.951, 8.055, 0.269], [3.457, 3.619, 1.587], [1.455, 0.803, 6.086], [10.641, 4.629, 4.006], [8.773, 11.245, 9.168], [8.367, 7.97, 9.401], [1.887, 9.085, 5.433], [4.638, 8.242, 5.986], [9.942, 3.475, 6.63], [2.168, 10.695, 3.102], [0.24, 9.224, 1.885], [10.781, 8.8, 7.163], [10.699, 0.575, 7.431], [1.455, 3.592, 5.944], [0.143, 4.408, 10.364], [10.611, 1.835, 4.968], [0.464, 7.122, 9.393], [2.503, 2.025, 3.495], [8.137, 11.24, 4.508], [8.758, 3.585, 9.294], [2.207, 5.103, 8.33], [3.519, 10.496, 7.277], [0.295, 5.681, 1.653], [4.953, 1.58, 6.891], [6.461, 1.622, 9.3], [0.287, 6.067, 6.6], [6.566, 6.508, 10.664], [4.699, 1.272, 0.561], [4.911, 3.929, 8.357], [6.086, 10.976, 2.458], [2.982, 6.151, 5.815], [4.34, 6.28, 1.165], [3.267, 9.18, 9.791], [11.393, 0.988, 2.46], [2.845, 3.072, 10.536], [3.399, 0.631, 9.562], [6.962, 5.519, 8.367], [10.502, 1.747, 10.298], [6.321, 10.592, 7.829], [6.748, 4.049, 2.24], [7.839, 4.191, 4.731], [5.994, 6.133, 4.254], [9.285, 3.56, 0.88], [10.88, 10.459, 10.793], [5.242, 4.367, 10.9], [11.167, 10.281, 4.517], [7.323, 3.152, 7.038], [7.451, 1.56, 0.906], [2.12, 4.949, 3.634], [9.262, 5.844, 7.561], [7.482, 7.753, 1.127], [5.274, 10.922, 5.118], [2.385, 5.432, 10.782], [2.077, 7.907, 7.669], [8.851, 2.255, 3.253], [1.958, 0.865, 0.708], [0.436, 7.291, 3.918], [4.73, 3.684, 4.193], [0.929, 2.672, 8.407], [9.46, 5.797, 10.899], [4.444, 6.606, 9.18], [1.064, 10.625, 8.57], [2.775, 8.105, 2.958], [6.729, 8.812, 4.048], [4.729, 8.68, 0.823], [7.363, 7.714, 6.632]], "Ta": [[0.309, 2.139, 6.616], [1.123, 9.119, 3.519]], "Ti": [[10.511, 0.186, 9.405], [9.531, 3.417, 4.699], [6.19, 0.297, 0.83], [6.193, 7.634, 5.245], [9.921, 3.444, 10.615]], "Zr": [[11.383, 6.395, 11.309], [0.477, 10.47, 6.536], [9.861, 0.305, 3.54], [2.676, 7.295, 9.6]]}}, "structure_relaxed_by_dft": {"cubic_cell_side_angstrom": 11.301, "positions_angstrom": {"Ge": [[5.808, 7.236, 0.556], [3.218, 7.788, 1.244], [3.683, 4.565, 0.164], [5.628, 5.224, 9.274], [1.922, 5.053, 6.414], [0.4, 5.65, 3.346], [11.123, 7.077, 7.548], [8.011, 2.86, 1.862], [3.124, 7.758, 6.063], [8.166, 3.91, 7.654], [3.214, 1.4, 11.06], [2.808, 10.349, 9.0], [6.562, 10.58, 4.085], [1.62, 3.822, 9.355], [10.176, 9.651, 0.911], [6.194, 4.459, 3.853], [8.406, 7.149, 10.924], [3.067, 3.658, 3.327], [1.659, 0.856, 2.473], [4.768, 11.099, 6.701], [8.076, 7.064, 7.92], [6.831, 11.21, 9.141], [5.607, 2.421, 7.914]], "O": [[6.518, 10.506, 10.715], [1.913, 7.66, 0.089], [9.179, 10.392, 2.122], [9.935, 7.96, 0.298], [3.252, 3.723, 1.591], [1.619, 0.636, 5.935], [10.395, 4.659, 3.99], [8.535, 11.273, 8.818], [8.181, 8.049, 9.363], [2.056, 8.902, 5.251], [4.771, 8.248, 5.934], [9.589, 3.725, 6.684], [2.255, 10.628, 3.059], [0.366, 9.321, 1.75], [10.788, 8.692, 7.039], [10.81, 0.431, 7.392], [1.554, 3.453, 5.9], [0.111, 4.334, 10.18], [10.46, 1.906, 5.127], [0.512, 6.992, 9.195], [2.436, 2.057, 3.497], [8.038, 11.219, 4.679], [8.306, 3.603, 9.361], [2.204, 5.032, 8.178], [3.263, 10.335, 7.247], [0.349, 5.549, 1.613], [4.5, 1.519, 6.931], [6.121, 1.523, 9.336], [0.506, 6.076, 6.272], [6.602, 6.351, 10.501], [4.651, 1.345, 0.697], [4.934, 3.991, 8.172], [6.115, 11.062, 2.479], [3.274, 6.02, 5.839], [4.297, 6.225, 1.006], [3.472, 8.986, 9.775], [11.249, 1.022, 2.565], [2.881, 3.036, 10.411], [3.466, 0.537, 9.581], [7.116, 5.475, 8.042], [10.253, 1.852, 10.03], [6.024, 10.451, 7.768], [6.705, 3.994, 2.222], [7.606, 4.165, 4.847], [5.946, 6.179, 4.019], [9.297, 3.574, 0.941], [10.413, 10.488, 10.725], [5.235, 4.26, 10.75], [11.187, 10.171, 4.551], [7.091, 2.696, 7.007], [7.481, 1.585, 0.813], [1.979, 4.972, 3.807], [9.583, 6.226, 7.737], [7.435, 7.633, 1.084], [5.113, 10.917, 5.022], [2.327, 5.358, 10.598], [2.192, 7.967, 7.543], [8.748, 2.241, 3.33], [1.866, 0.902, 0.704], [0.25, 7.33, 3.746], [4.615, 3.729, 4.172], [1.058, 2.497, 8.348], [9.437, 5.734, 10.709], [4.511, 6.529, 9.017], [1.087, 10.388, 8.741], [2.72, 7.953, 2.857], [6.709, 8.834, 3.936], [4.753, 8.628, 0.845], [7.499, 7.702, 6.442]], "Ta": [[0.514, 1.924, 6.544], [1.136, 9.073, 3.453]], "Ti": [[10.261, 0.232, 9.254], [9.342, 3.456, 4.775], [6.17, 0.362, 0.816], [6.254, 7.603, 5.101], [9.707, 3.531, 10.498]], "Zr": [[0.117, 6.304, 11.153], [0.898, 10.087, 6.674], [9.813, 0.248, 3.721], [2.688, 7.176, 9.356]]}}, "run_times": ["melt and quench on the learned potential PET-MAD-S 1.6 (with VASP's single points, to correct its pressure), 6 runs (99 to 103 atoms): 6,114 to 13,229 s each on 4 vCPUs (AMD EPYC).", "r²SCAN+rVV10 relaxation in VASP, 6 runs (99 to 103 atoms): 1,186 to 2,843 s each on 16 vCPUs (AMD EPYC, Intel Xeon).", "r²SCAN response to a field in VASP, 4 runs (100 to 103 atoms): 2,742 to 3,457 s each on 16 vCPUs (AMD EPYC, Intel Xeon).", "r²SCAN response to a field in VASP (again, by damped steps, as the Born charges had missed their sum rule), 4 runs (100 to 103 atoms): 4,131 to 6,083 s each on 16 vCPUs (AMD EPYC).", "r²SCAN+rVV10 force constants in VASP, 4 runs (100 to 103 atoms): 1,392 to 3,036 s each on 16 vCPUs (AMD EPYC).", "r²SCAN+rVV10 elastic constants in VASP, 6 runs (99 to 103 atoms): 2,079 to 5,967 s each on 16 vCPUs (AMD EPYC, Intel Xeon).", "HSE06 levels in VASP, 4 runs (100 to 103 atoms): 344 to 535 s each on 16 vCPUs (AMD EPYC, Intel Xeon).", "r²SCAN optical spectrum in VASP, 4 runs (100 to 103 atoms): 989 to 1,401 s each on 16 vCPUs (AMD EPYC, Intel Xeon)."]}